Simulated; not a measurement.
{"formula": "La3Co2Ge7", "space_group": "Cmmm", "property": "magnetic ground state among collinear orders", "method": {"name": "r²SCAN", "program": "dft", "known_error": "On metals of V to Ni other than oxides and halides in our tests, it told rightly whether a magnet has a net moment or is an antiferromagnet in 82 of 96, made strong magnets' net moments 14% too large on average, and gave moments to 13 of 22 that have no magnetic order. Its competing phases and elements may have used any of our builds. Put on one zero, their energies agreed within 0.13 meV per atom in nine of ten, but about one magnetic run in fifty ended in another state."}, "notes": ["The moments are spins alone, and a site's is that within a sphere whose radius is about 0.4 of its atom's shortest bond.", "Moments that are too large can reverse the polarisation's sign, as they do in iron.", "r²SCAN puts the magnetic metals Cr, Fe and Co too low in energy beside many of their compounds, so one that has been made can seem unstable, most of all where that element is among its competing phases.", "In our tests r²SCAN made most magnetic metals' net moments too large, a few by over half. A weak moment can be several times too large, and even a large one may not be real."], "caution": "Some of these results are doubtful; see the notes after them.", "values": {"magnetic_order": "ferromagnetic", "kind_of_order_is_decided_in_this_method": true, "net_moment_μB_per_formula_unit": 1.16, "magnetisation_T": 0.056, "site_moments_μB": {"Co": 0.54}, "spin_polarisation_at_fermi_level_percent": -18, "list_of_orders": [{"order": "spins opposed in all of the Co–Co pairs at 6.68 Å (0.4 μB on Co)", "energy_meV_per_magnetic_atom": -3.9}, {"order": "no moments", "energy_meV_per_magnetic_atom": -1.6}, {"order": "parallel spins", "energy_meV_per_magnetic_atom": 0}]}, "structure": {"cell": {"a": 4.283, "b": 25.793, "c": 4.351}, "sites": [["La", "2a", 0, 0, 0], ["La", "4j", 0, 0.3158, 0.5], ["Co", "4i", 0, 0.1273, 0], ["Ge", "2c", 0.5, 0, 0.5], ["Ge", "4i", 0, 0.2195, 0], ["Ge", "4i", 0, 0.4099, 0], ["Ge", "4j", 0, 0.09, 0.5]], "relaxed_in": "r²SCAN", "starting_structure": "a guess, made by putting other elements into another crystal's structure, and relaxing or resizing it with learned potentials"}, "ground_state": {"method": "r²SCAN", "program": "dft", "energy_above_hull_meV_per_atom": 55}, "notes_on_the_results": {"notes": ["By their coarse meshes of k-points, the list's energies can be several meV off.", "The polarisation is averaged over about 0.1 eV, and is negative since it favours the minority spin.", "DFT often gives a metal weak moments that the real one lacks, so this one's may not be real.", "This is the lowest state found from 13 collinear starts. The list's distances and energies, per Co, are from rougher runs with fewer k-points, on the structure relaxed from parallel spins. With the two compared states relaxed and with the full k-points, the best other state lies 4.1 meV per Co higher."]}}